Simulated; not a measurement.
{"formula": "ZrVO4", "space_group": "I4_1/a", "property": "infrared spectrum", "method": {"name": "r²SCAN+U (U = 1 eV on V), from the harmonic vibrations at Γ and the Born charges, with those charges from Berry phases, and with the electronic permittivity in HSE06", "program": "dft", "known_error": "In our tests of r²SCAN on 200 measured infrared and Raman lines of 41 crystals, half of the frequencies were within 1.6% and nine in ten within 7%, soft ones worst, but no intensity was compared with a measurement; none of those tests was on a magnet."}, "notes": ["In our tests HSE06's electronic permittivity was 5% below the measured one in MnO, and 7 to 25% below PBEsol+U's in four oxides.", "By symmetry, the optical modes are 3Ag + 5Bg + 5Eg, seen in Raman spectra alone; 4Au + 4Eu, seen in infrared spectra alone; and 3Bu, seen in neither.", "Only a few kinds of bond are examined in naming a mode's motion, so it may also stretch others.", "The lines are at their harmonic, transverse frequencies. Stability away from Γ wasn't calculated. Intensities are areas, averaged over directions and for a mole of the formula as it's written. A relative one has the largest as 100, and is null where symmetry forbids the line. Brackets give the direction of the field that is absorbed. Only the main shares of the kinetic energy are given.", "The remaining notes are on the crystal's structure and ground state.", "r²SCAN+U can choose the wrong magnetic order, or give one to a crystal that really has none.", "A U can give moments to a compound with one d electron that really has none, as it does the metal SrVO₃, and VO₂, whose ions really pair."], "caution": "The crystal's structure or ground state is in some doubt; see the notes after the results.", "values": {"infrared_active_lines": 8, "strongest_line_cm-1": 610, "its_intensity_km_per_mol": 3348, "total_intensity_km_per_mol": 8781, "highest_polar_longitudinal_frequency_cm-1": 856, "lines": [{"frequency_cm-1": 77, "symmetry": "Au (∥ c)", "relative_intensity": 7, "raman_active": false, "kinetic_energy": "V 53%, O 39%", "motion": "bends VO₄ groups"}, {"frequency_cm-1": 101, "symmetry": "Bg", "relative_intensity": null, "raman_active": true, "kinetic_energy": "V 53%, O 28%, Zr 18%"}, {"frequency_cm-1": 166, "symmetry": "Eu (⊥ c)", "relative_intensity": 18, "raman_active": false, "kinetic_energy": "O 88%", "motion": "bends VO₄ groups"}, {"frequency_cm-1": 169, "symmetry": "Eg", "relative_intensity": null, "raman_active": true, "kinetic_energy": "Zr 67%, V 24%"}, {"frequency_cm-1": 238, "symmetry": "Ag", "relative_intensity": null, "raman_active": true, "kinetic_energy": "O 100%", "motion": "turns VO₄ groups"}, {"frequency_cm-1": 242, "symmetry": "Bg", "relative_intensity": null, "raman_active": true, "kinetic_energy": "Zr 67%, O 33%"}, {"frequency_cm-1": 245, "symmetry": "Eg", "relative_intensity": null, "raman_active": true, "kinetic_energy": "O 52%, Zr 25%, V 24%"}, {"frequency_cm-1": 266, "symmetry": "Au (∥ c)", "relative_intensity": 19, "raman_active": false, "kinetic_energy": "O 49%, Zr 45%"}, {"frequency_cm-1": 277, "symmetry": "Eu (⊥ c)", "relative_intensity": 25, "raman_active": false, "kinetic_energy": "Zr 45%, V 30%, O 25%"}, {"frequency_cm-1": 319, "symmetry": "Bu", "relative_intensity": null, "raman_active": false, "kinetic_energy": "O 100%", "motion": "turns VO₄ groups"}, {"frequency_cm-1": 337, "symmetry": "Bg", "relative_intensity": null, "raman_active": true, "kinetic_energy": "O 59%, V 29%", "motion": "stretches Zr–O"}, {"frequency_cm-1": 361, "symmetry": "Ag", "relative_intensity": null, "raman_active": true, "kinetic_energy": "O 100%", "motion": "bends VO₄ groups"}, {"frequency_cm-1": 388, "symmetry": "Eg", "relative_intensity": null, "raman_active": true, "kinetic_energy": "O 62%, V 33%", "motion": "bends VO₄ groups"}, {"frequency_cm-1": 407, "symmetry": "Eu (⊥ c)", "relative_intensity": 47, "raman_active": false, "kinetic_energy": "O 91%", "motion": "turns VO₄ groups"}, {"frequency_cm-1": 439, "symmetry": "Au (∥ c)", "relative_intensity": 35, "raman_active": false, "kinetic_energy": "O 86%", "motion": "bends VO₄ groups"}, {"frequency_cm-1": 459, "symmetry": "Eg", "relative_intensity": null, "raman_active": true, "kinetic_energy": "O 95%", "motion": "stretches Zr–O"}, {"frequency_cm-1": 517, "symmetry": "Bg", "relative_intensity": null, "raman_active": true, "kinetic_energy": "O 98%", "motion": "bends VO₄ groups"}, {"frequency_cm-1": 563, "symmetry": "Au (∥ c)", "relative_intensity": 10, "raman_active": false, "kinetic_energy": "O 96%", "motion": "stretches V–O antisymmetrically"}, {"frequency_cm-1": 610, "symmetry": "Eu (⊥ c)", "relative_intensity": 100, "raman_active": false, "kinetic_energy": "O 65%, V 34%", "motion": "stretches V–O antisymmetrically"}, {"frequency_cm-1": 618, "symmetry": "Bu", "relative_intensity": null, "raman_active": false, "kinetic_energy": "O 100%", "motion": "bends VO₄ groups"}, {"frequency_cm-1": 671, "symmetry": "Bg", "relative_intensity": null, "raman_active": true, "kinetic_energy": "O 83%", "motion": "stretches V–O antisymmetrically"}, {"frequency_cm-1": 708, "symmetry": "Eg", "relative_intensity": null, "raman_active": true, "kinetic_energy": "O 84%, V 16%", "motion": "stretches V–O antisymmetrically"}, {"frequency_cm-1": 726, "symmetry": "Bu", "relative_intensity": null, "raman_active": false, "kinetic_energy": "O 100%", "motion": "stretches V–O symmetrically"}, {"frequency_cm-1": 783, "symmetry": "Ag", "relative_intensity": null, "raman_active": true, "kinetic_energy": "O 100%", "motion": "stretches V–O symmetrically"}]}, "structure": {"origin_choice": 2, "cell": {"a": 4.93, "c": 10.532}, "sites": [["Zr", "4a", 0, 0.25, 0.125], ["V", "4b", 0, 0.25, 0.625], ["O", "16f", 0.1773, 0.0194, 0.2927]], "relaxed_in": "r²SCAN+U (U = 1 eV on V)", "starting_structure": "a calculated one from the Alexandria database"}, "ground_state": {"method": "r²SCAN+U", "program": "dft", "energy_above_hull_meV_per_atom": 29, "magnetic_order": "ferromagnetic", "kind_of_order_is_decided_in_this_method": false}, "notes_on_the_results": {"notes": ["The Born charges, as means over directions and each element's atoms, are 5.75 for Zr, 5.02 for V and −2.69 for O. A line's dipole needn't follow from the mean Born charges, since their principal values run from −4.20 to −1.45 for O.", "The remaining notes are on the crystal's structure and ground state.", "Another structure of this formula, one from Alexandria in space group P2/c, lies 23 meV per atom below the crystal.", "The magnetic order is undecided, since the lowest states are too close to rank with confidence.", "The gap depends on the order: in r²SCAN+U and on the same k-points, another state, with opposed spins and no net moment, has a gap that is 0.26 eV wider."]}, "run_times": {"this_property": ["r²SCAN+U finite-difference Γ-point phonons with their ground state (12 atoms, 288 k-points, spin-polarised): 3.0 min on 16 vCPUs (AMD EPYC).", "r²SCAN+U single point with Berry-phase polarisation, 11 runs (12 atoms, 8×8×8 k-mesh, spin-polarised): 10 to 53 s each on 16 vCPUs (AMD EPYC), summing to 7.2 min.", "HSE06 single point (12 atoms, 75 k-points, spin-polarised): 71 s on 16 vCPUs (AMD EPYC).", "HSE06 DFPT permittivity and Born charges with their ground state (12 atoms, 75 k-points, further k-points of its own for the field's response, spin-polarised): 2.2 min on 32 vCPUs (AMD EPYC).", "Together these used 4.2 vCPU-hours."]}}